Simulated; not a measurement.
{"formula": "Pd2ZrSn", "space_group": "Fm-3m", "property": "relaxed structure and ground state", "method": {"name": "BLYP", "program": "dft", "in_general": "The crystal is relaxed with density functional theory in a plane-wave PAW code, using BLYP, a GGA functional, with spin. DFT starts from a learned potential's guess (PET-MAD or PET-OMat) where that lies near the starting structure, and from the starting structure too where the guess goes far. A few collinear magnetic orders are tried wherever a moment survives, and the relaxation keeps the starting symmetry unless such an order lowers it. All this is at 0 K, for perfectly ordered crystals, without zero-point energy, spin–orbit coupling, a Hubbard U or long-range dispersion forces."}, "structure": {"cell": {"a": 6.752}, "sites": [["Pd", "8c", 0.25, 0.25, 0.25], ["Zr", "4a", 0, 0, 0], ["Sn", "4b", 0.5, 0.5, 0.5]], "relaxed_in": "BLYP", "starting_structure": "a calculated one from the Materials Cloud three-dimensional crystals database, as copied in the data set Massive Atomic Diversity", "before_relaxation": {"space_group": "Fm-3m", "cell": {"a": 6.542}, "sites": [["Pd", "8c", 0.25, 0.25, 0.25], ["Zr", "4a", 0, 0, 0], ["Sn", "4b", 0.5, 0.5, 0.5]]}}, "values": {"volume_Å3_per_atom": 19.24, "density_g_per_cm3": 9.12, "formation_energy_eV_per_atom": -0.611, "band_gap_eV": 0.0, "magnetic_order": "none"}, "notes_on_the_results": {"notes": ["Relaxed Pd₂ZrSn: space group Fm-3m, 4 atoms in the primitive cell, 19.24 Å³ per atom, 9.12 g/cm³", "Neighbours: Pd has 4 Zr at 2.92 Å, 4 Sn at 2.92 Å and 6 Pd at 3.38 Å. Zr has 8 Pd at 2.92 Å and 6 Sn at 3.38 Å. Sn has 8 Pd at 2.92 Å and 6 Zr at 3.38 Å.", "Formation energy: −0.611 eV per atom, from fcc Pd (space group Fm-3m, ferromagnetic in BLYP, unlike the real metal), hcp Zr (space group P6_3/mmc) and grey Sn (space group Fd-3m).", "Magnetism: no moments. No lower state came from starting with parallel or opposed spins.", "Band gap (BLYP): none, so it is a metal. The density of states at the Fermi level, averaged over about 0.1 eV, is 0.47 per eV per atom."]}, "run_times": {"this_calculation": ["BLYP single point, 8 runs: from 3 s (4 atoms, 5×5×5 k-mesh, spin-polarised) to 7 s (8 atoms, 256 k-points, spin-polarised, light settings) on 4 vCPUs (AMD EPYC), summing to 34 s.", "BLYP relaxation, 2 runs (4 atoms): 4 s (8×8×8 k-mesh, 5 steps) and 8 s (14×14×14 k-mesh, 4 steps) on 4 vCPUs (AMD EPYC).", "BLYP single point with band energies (4 atoms, 8×8×8 k-mesh, bands at 108 k-points): 5 s on 4 vCPUs (AMD EPYC).", "Together these used 3.4 vCPU-minutes."]}}